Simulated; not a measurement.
{"formula": "TaCoRhCu", "space_group": "Pmmm", "property": "optical response and colour of a metal", "method": {"name": "r²SCAN", "program": "dft", "known_error": "In our tests on 21 metals, its reflectance near 633 nm missed the measured one by 4 percentage points in the median, but by 19 to 28 in copper, TiN and AuAl₂, and in an earlier test by 38 in VN."}, "notes": ["The spectrum is that of independent particles, without local fields or spin–orbit coupling. The free electrons' damping isn't calculated, but taken as 0.1 eV. The transitions between bands are smeared by 0.1 eV, and their lifetimes, which would smooth peaks and dips, are left out.", "A reflectance is a flat surface's at normal incidence, and the colour is that of its mirror reflection in daylight. They and ε are means over polarisations. The film is free-standing and has that mean ε, and the sunlight is AM1.5G. The sphere is far smaller than the wavelength, and a value for a range is a mean over photon energy.", "r²SCAN puts the filled d bands of Cu too high, so any transitions from them begin too low, in a true metal by some tenths of an eV.", "The lowest plasmon is taken as the first energy at which ε₁ rises through zero with an ε₂ under 2, or under 5 if that zero is sharp. The strongest peak of energy loss can lie far higher. Over 8 eV ε₁ often grazes zero, so the plasmon can be many eV wide, and another zero could have counted. Its energy hasn't been tested against measurement.", "The remaining notes are on the crystal's structure and ground state.", "r²SCAN puts the magnetic metals Cr, Fe and Co too low in energy beside many of their compounds, so one that has been made can seem unstable, most of all where that element is among its competing phases."], "structure": {"cell": {"a": 3.469, "b": 3.824, "c": 3.938}, "sites": [["Ta", "1a", 0, 0, 0], ["Co", "1f", 0.5, 0.5, 0], ["Rh", "1d", 0.5, 0, 0.5], ["Cu", "1g", 0, 0.5, 0.5]], "relaxed_in": "r²SCAN", "starting_structure": "a calculated one from the Alexandria database"}, "values": {"unscreened_plasma_energy_of_free_electrons_eV": 3.17, "least_unscreened_plasma_energy_over_polarisations_eV": 2.95, "polarisation_of_plasmon_and_onset": "along c", "lowest_plasmon_eV": 15.74, "interband_onset_eV": null, "reflectance_percent": {"450 nm": 61, "550 nm": 60, "633 nm": 62, "650 nm": 61}, "permittivity_at_633_nm": {"ε1": 12, "ε2": 41}, "interband_ε2": {"0.5 eV": 16, "0.75 eV": 21, "1 eV": 27, "1.25 eV": 37, "1.5 eV": 42, "2 eV": 41, "3 eV": 31, "5 eV": 9.7}, "colour_CIELAB": {"L*": 82, "a*": 1, "b*": 0, "C*": 1}, "sunlight_absorbed_by_an_opaque_piece_percent": 40, "daylight_through_a_10_nm_film_percent": 11, "width_of_hyperbolic_range_eV": 0.0, "absorption_of_a_small_sphere_in_water_um2_per_um3": {"400 to 700 nm": 7.3, "700 to 1350 nm": 2.2}, "mean_interband_ε2_from_800_to_2500_nm": 29}, "ground_state": {"method": "r²SCAN", "program": "dft", "energy_above_hull_meV_per_atom": 69, "magnetic_order": "none"}, "notes_on_the_results": {"notes": ["The free electrons' plasma energy is 3.17 eV (3.0 along a, 3.2 along b and 3.3 along c). The plasmon is given for light polarised along c, where the crystal conducts best. That polarisation's ε₁ first rises through zero at 0.47 eV, but with an ε₂ of 26 that is too damped to count as a plasmon. The lowest zero that is sharp, or has little loss, is the plasmon at 15.74 eV.", "Up to 8 eV, the mean ε₂ of the transitions between bands has a local peak of 43 at 1.7 eV. For light polarised along c, the ε₂ of the transitions between bands is already over 1 at 0.3 eV, the lowest energy that is looked at, so no onset is given. A clear window, in which it stays under 1 just above the plasmon, is looked for only where the plasmon lies under 5 eV.", "At 633 nm, depending on the polarisation, it reflects 64% along a, 60% along b and 60% along c, a contrast of 4 points.", "The absorption of a small sphere of it in water has no strong, clear peak between 0.5 and 5 eV, but rises to 54 μm² per μm³ by 5 eV. The sphere's plasmon needs ε₁ near −3.5 and a small ε₂.", "From 2.36 eV to 2.91 eV, ε₁ is negative for one polarisation and positive for another, and that is the widest of several such stretches. But to count as hyperbolic it has to be larger in size than ε₂ in both, and no such range is 0.05 eV wide. Within that stretch it comes nearest at 2.76 eV, where ε is 1.8 + 40i along a, −4.7 + 26i along b and 6.2 + 34i along c."]}, "run_times": {"this_property": ["r²SCAN single point with independent-particle optics (4 atoms, 1,134 k-points, 567-point k-mesh for the optics, 68 bands, k·p interpolation between the k-points): 52 s on 4 vCPUs (AMD EPYC)."]}}